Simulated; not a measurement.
{"molecule": "RhO", "what": "How rhodium monoxide ionises, takes up an electron and breaks into ions, in the gas", "formula": "ORh", "about": "Each species is calculated as one molecule in vacuum, in its lowest form found. Molecules are chosen to fill series, and some have never been made.", "series": ["The ions of MO, in the gas", "The ions of RhOₙ, in the gas", "The ions of Rh(O)Hₙ, in the gas", "The ions of RhOFₙ, in the gas", "The ions of RhOClₙ, in the gas", "The ions of RhOBrₙ, in the gas", "The ions of RhOIₙ, in the gas", "The ions of RhO(OH)ₙ, in the gas", "Ions by the loss of O from MO, in the gas", "Ions by the loss of O from RhOₙ, in the gas", "Ions by the loss of O from Rh(O)Hₙ, in the gas", "Ions by the loss of O from RhOFₙ, in the gas", "Ions by the loss of O from RhOClₙ, in the gas", "Ions by the loss of O from RhOBrₙ, in the gas", "Ions by the loss of O from RhOIₙ, in the gas", "Ions by the loss of O from RhO(OH)ₙ, in the gas"], "method": {"program": "PySCF 2.15.1, with density fitting. Our own code converges most of its orbitals, by direct minimisation, moves the atoms, and does some of its sums in a faster order.", "structures": "Relaxed in ωB97X-D3(BJ) and def2-TZVP (def2-SVP on C and H past 12 atoms), with core potentials beyond Kr, and with diffuse s and p functions for an anion. Differences of its forces gave the harmonic vibrations. Hirshfeld's charges and spins rest on spherical, spin-restricted Hartree–Fock atoms in their ground configurations, with fractional fillings.", "search": "A neutral's shapes, conformers and spins were searched with the learned potential OrbMol-v2, and then with DFT. Each ion was relaxed in its likely spins, first in def2-SVP, from the neutral's structure, from forms that the potential proposed and, with up to 8 atoms, from stretched and bent ones. It's the lowest form that any start reached, even if its bonds changed. Other isomers weren't searched for, and may lie lower.", "energies": "Differences of single points on those structures, with all electrons and scalar relativity (X2C), in x2c-TZVPPall with diffuse s, p and d functions (on H, x2c-TZVPall with a diffuse s). Each electronic state is the lowest found in ωB97X-D3(BJ), and the other methods start from it. Open shells are unrestricted, and so is a singlet where that was found to lower it. The main method is ωB97M-V, whose VV10 term is added after convergence, and B2GP-PLYP is a double hybrid. Each species has the spin that is lowest in ωB97M-V, unless all three other functionals put another lower. PBE0, and r²SCAN more so, tend to spread a hole or an extra electron too widely, which makes such ions too stable. An anion counts only if it holds its electron, in ωB97M-V and at its own structure, since the energy of one that doesn't depends on the basis.", "CCSD(T)": "On BHandHLYP's determinant of the same state, in x2c-QZVPPall with diffuse s to f functions (on H, x2c-TZVPPall with diffuse s and p). The empty orbitals are cut to the natural ones with fillings over about 10⁻⁴, and MP2 adds the rest. The valence is correlated, with the outer core of groups 1 to 12 and the filled d shell of groups 13 and 14. It isn't extrapolated to a complete basis.", "shared_terms": "Every method's value includes the same spin–orbit shift, from two-component X2C with Boettger's screening, in a split-valence basis, with 30% exact and 70% non-collinear Slater exchange, whose spin part is scaled where a transition metal's spin would otherwise change. In tests that scaling itself lowered a state by up to 0.14 eV (2% of an ionisation energy), and which states had it isn't recorded. The shift can also miss much of a degenerate level's lowering, which matters most in small radicals of heavy metals. Adiabatic values and thresholds are for 0 K, with the same unscaled zero-point energies. Vertical ones have none. An affinity is positive where the anion lies below the neutral."}, "checks_against_measurements": ["On 24 measured vertical ionisation energies of transition metals' compounds (d⁰ and d¹⁰ halides and oxides, metallocenes and two carbonyls), ωB97M-V is off by a mean of 0.22 eV (2.3%), which passes the limit of 5% that was set beforehand, as do its trends. It had no case like this one, so this counts as unchecked.", "On 23 measured adiabatic ionisation energies of transition metals' compounds (small oxides, carbonyls, Cp compounds and three monofluorides), ωB97M-V is off by a mean of 0.22 eV (2.9%), which passes the limit of 5% that was set beforehand, as do its trends. It had no case like this one, so this counts as unchecked.", "On 36 measured adiabatic electron affinities of transition metals' compounds (mostly oxides and carbonyls, with only two halides), ωB97M-V is off by a mean of 0.20 eV (9.8%), which passes the limit of 12% that was set beforehand, as do its trends. Its mean signed error is -5.6%, and its largest is 0.82 eV. Its differences between related molecules are 32% off, and 71 of the 72 that are clearly not zero have the right sign. The other methods' mean errors are PBE0-D3(BJ) 9.5% on 36, r²SCAN-D4 10.7% on 36, B2GP-PLYP-D3(BJ) 18.5% on 36, CCSD(T) 4.9% on 30.", "On 14 measured vertical detachment energies (two thirds of them of metal halides' closed-shell anions), ωB97M-V is off by a mean of 0.13 eV (2.7%), but that is too few to judge. It gave no value for 1 more. Its mean signed error is -2.0%, and its largest is 0.22 eV. Its differences between related molecules are 17% off, and 5 of the 5 that are clearly not zero have the right sign. The other methods' mean errors are PBE0-D3(BJ) 11.1% on 14, r²SCAN-D4 15.0% on 14, B2GP-PLYP-D3(BJ) 5.4% on 14, CCSD(T) 1.2% on 14.", "On 16 measured thresholds of dissociative ionisation (of halomethanes, three hydrides and three carbonyls), ωB97M-V is off by a mean of 0.25 eV (2.1%), which passes the limit of 3% that was set beforehand, as do its trends. It had no case like this one, so this counts as unchecked.", "Vertical affinities and the other thresholds have no check of their own."], "check_of_the_search": "120 of these molecules, of up to 25 atoms, were drawn at random and calculated again from other starts, with twice the search. Of 63 main-group ones, 59 kept their ionisation energies and adiabatic affinity within 0.05 eV (about 0.5% of an ionisation energy), and in 1 a value changed by over 0.2 eV or only one search found the ion. Of 57 with a transition metal, 54 kept their ionisation energies and adiabatic affinity within 0.05 eV (about 0.5% of an ionisation energy), and in none a value changed by over 0.2 eV or only one search found the ion.", "check_in_a_second_code": "Psi4 1.11 repeated ωB97M-V's single points for 56 small molecules drawn at random, from its own first guess and with no search for the electronic state. Of 99 adiabatic ionisation energies and affinities, 88 agree within 0.02 eV (about 0.2% of an ionisation energy, or 1% of an affinity), and 9 differ by over 0.1 eV. In 8 of those Psi4's total energies are the higher, as they would be if it stopped in a higher state. The median difference is 0.3 meV. ", "doubts": ["One determinant may give only part of the spin–orbit lowering of the free Rh, so thresholds that produce it may be too high.", "One determinant may give only part of the spin–orbit lowering of the free Rh⁺, so thresholds that produce it may be too high.", "One determinant may give only part of the spin–orbit lowering of the free Rh⁻, so thresholds that produce it may be too high.", "Some of these results are doubtful; see the notes after them."], "ionisation": {"vertical_ionisation_energy": {"eV": {"ωB97M-V": 8.67, "PBE0-D3(BJ)": 8.81, "r²SCAN-D4": 8.86, "B2GP-PLYP-D3(BJ)": 8.89, "CCSD(T)": 8.65}, "agreement": "They agree on its sign, and span 0.24 eV (3% of ωB97M-V's).", "of_which_eV": {"spin–orbit": -0.02}}, "adiabatic_ionisation_energy": {"eV": {"ωB97M-V": 8.6, "PBE0-D3(BJ)": 8.74, "r²SCAN-D4": 8.84, "B2GP-PLYP-D3(BJ)": 8.68, "CCSD(T)": 8.64}, "agreement": "They agree on its sign, and span 0.24 eV (3% of ωB97M-V's).", "of_which_eV": {"zero-point": 0.01, "spin–orbit": -0.01}}, "the_ion's_relaxation_from_the_neutral's_structure_in_ωB97M-V_eV": -0.1, "the_orbital_that_is_emptied_in_ωB97M-V": {"percent_on": {"Rh 4d": 45, "Rh 5s": 31, "O 2p": 20}, "rms_radius_Å": 1.4, "without_that_electron_it_is_a": "triplet"}}, "attachment": {"vertical_electron_affinity": {"eV": {"ωB97M-V": 1.2, "PBE0-D3(BJ)": 1.31, "r²SCAN-D4": 1.53, "B2GP-PLYP-D3(BJ)": 1.44, "CCSD(T)": 1.56}, "agreement": "They agree on its sign, and span 0.36 eV (30% of ωB97M-V's).", "of_which_eV": {"spin–orbit": 0.01}}, "adiabatic_electron_affinity": {"eV": {"ωB97M-V": 1.2, "PBE0-D3(BJ)": 1.31, "r²SCAN-D4": 1.53, "B2GP-PLYP-D3(BJ)": 1.45, "CCSD(T)": 1.56}, "agreement": "They agree on its sign, and span 0.36 eV (30% of ωB97M-V's).", "of_which_eV": {"zero-point": 0.0, "spin–orbit": 0.01}}, "anion's_vertical_detachment_energy": {"eV": {"ωB97M-V": 1.2, "PBE0-D3(BJ)": 1.31, "r²SCAN-D4": 1.53, "B2GP-PLYP-D3(BJ)": 1.45, "CCSD(T)": 1.56}, "agreement": "They agree on its sign, and span 0.36 eV (30% of ωB97M-V's).", "of_which_eV": {"spin–orbit": 0.01}}, "the_ion's_relaxation_from_the_neutral's_structure_in_ωB97M-V_eV": 0.0, "the_extra_electron's_orbital_in_the_relaxed_anion_in_ωB97M-V": {"percent_on": {"Rh 5s": 70, "Rh 4d": 19, "O 2p": 7, "beyond the free atoms' filled and partly filled shells": 4}, "rms_radius_Å": 2.0, "without_that_electron_it_is_a": "quartet"}}, "breaking": {"a_threshold_is": "The least energy that an electron has to bring, for two parts at rest in their lowest forms. An ion can appear later than that, since no barrier or rate of breaking is calculated, and attachment happens only at the molecule's resonances, which aren't calculated either. A negative threshold means that the step gives out energy. To break a bond into neutrals or an ion pair, an electron usually has to excite the molecule first, which can take several eV more than the energy given. Only the breaks that are listed were calculated, and another, such as one within a ligand or the loss of H2 or HX, may need less.", "breaks": [{"parts": [{"species": "Rh", "name": "rhodium atom", "spins": {"Rh": "quartet", "Rh⁺": "triplet", "Rh⁻": "triplet"}, "in_ωB97M-V_eV": {"adiabatic ionisation energy": 7.11, "adiabatic electron affinity": 1.0}}, {"species": "O", "name": "oxygen atom", "spins": {"O": "triplet", "O⁺": "quartet", "O⁻": "doublet"}, "in_ωB97M-V_eV": {"adiabatic ionisation energy": 13.79, "adiabatic electron affinity": 1.47}}], "thresholds": [{"bond dissociation energy at 0 K": "RhO → Rh + O", "eV": {"ωB97M-V": 4.05, "PBE0-D3(BJ)": 3.97, "r²SCAN-D4": 4.41, "B2GP-PLYP-D3(BJ)": 4.26, "CCSD(T)": 4.11}, "agreement": "They agree on its sign, and span 0.44 eV (11% of ωB97M-V's).", "of_which_eV": {"zero-point": -0.05, "spin–orbit": -0.06}}, {"dissociative ionisation": "e⁻ + RhO → Rh⁺ + O + 2 e⁻", "eV": {"ωB97M-V": 11.16, "PBE0-D3(BJ)": 11.49, "r²SCAN-D4": 12.11, "B2GP-PLYP-D3(BJ)": 11.66, "CCSD(T)": 11.55}, "agreement": "They agree on its sign, and span 0.95 eV (9% of ωB97M-V's).", "of_which_eV": {"zero-point": -0.05, "spin–orbit": -0.07}, "dissociation_energy_of_RhO⁺_into_these_in_ωB97M-V_eV": 2.56}, {"dissociative ionisation": "e⁻ + RhO → Rh + O⁺ + 2 e⁻", "eV": {"ωB97M-V": 17.83, "PBE0-D3(BJ)": 17.79, "r²SCAN-D4": 18.1, "B2GP-PLYP-D3(BJ)": 17.91, "CCSD(T)": 17.62}, "agreement": "They agree on its sign, and span 0.48 eV (3% of ωB97M-V's).", "of_which_eV": {"zero-point": -0.05, "spin–orbit": -0.06}, "dissociation_energy_of_RhO⁺_into_these_in_ωB97M-V_eV": 9.23}, {"dissociative attachment": "e⁻ + RhO → Rh⁻ + O", "eV": {"ωB97M-V": 3.04, "PBE0-D3(BJ)": 3.05, "r²SCAN-D4": 3.4, "B2GP-PLYP-D3(BJ)": 3.29, "CCSD(T)": 2.98}, "agreement": "They agree on its sign, and span 0.42 eV (14% of ωB97M-V's).", "of_which_eV": {"zero-point": -0.05, "spin–orbit": -0.07}, "dissociation_energy_of_RhO⁻_into_these_in_ωB97M-V_eV": 4.24}, {"dissociative attachment": "e⁻ + RhO → Rh + O⁻", "eV": {"ωB97M-V": 2.58, "PBE0-D3(BJ)": 2.6, "r²SCAN-D4": 2.92, "B2GP-PLYP-D3(BJ)": 2.89, "CCSD(T)": 2.72}, "agreement": "They agree on its sign, and span 0.34 eV (13% of ωB97M-V's).", "of_which_eV": {"zero-point": -0.05, "spin–orbit": -0.06}, "dissociation_energy_of_RhO⁻_into_these_in_ωB97M-V_eV": 3.78}, {"ion pair": "e⁻ + RhO → Rh⁺ + O⁻ + e⁻", "eV": {"ωB97M-V": 9.69, "PBE0-D3(BJ)": 10.12, "r²SCAN-D4": 10.62, "B2GP-PLYP-D3(BJ)": 10.29, "CCSD(T)": 10.16}, "agreement": "They agree on its sign, and span 0.93 eV (10% of ωB97M-V's).", "of_which_eV": {"zero-point": -0.05, "spin–orbit": -0.07}}]}], "notes": ["In ωB97M-V the lowest dissociative ionisation here is e⁻ + RhO → Rh⁺ + O + 2 e⁻, at 11.16 eV. It's the lowest in the other methods too.", "In ωB97M-V the lowest dissociative attachment here is e⁻ + RhO → Rh + O⁻, at 2.58 eV. It's the lowest in the other methods too."]}, "structures": [{"species": "RhO", "spin": "quartet", "⟨S²⟩_in_ωB97M-V": 3.76, "spins_relaxed": ["doublet", "quartet", "sextet"], "electronic_energies_of_other_low_spins_over_this_one_eV": {"doublet": {"ωB97M-V": 0.35, "PBE0-D3(BJ)": 0.3, "r²SCAN-D4": 0.23, "B2GP-PLYP-D3(BJ)": 0.34, "note": "This is a mixture of spins (⟨S²⟩ is 1.76 in ωB97M-V), so the pure doublet's gap may differ much."}}, "starts_relaxed": {"by the learned potential": 26, "by DFT": 9}, "in_ωB97X-D3(BJ)": {"parts": [{"part": "Rh", "count": 1, "Hirshfeld_charge_e": 0.33, "Hirshfeld_spin": 2.07}, {"part": "O", "count": 1, "distances_Å": {"Rh–O": 1.696}, "Hirshfeld_charge_e": -0.33, "Hirshfeld_spin": 0.93}], "zero_point_energy_eV": 0.054, "harmonic_wavenumbers_cm⁻¹": "870", "atoms_Å": "Rh 0.000 0.000 0.000; O -0.872 -1.417 -0.332"}}, {"species": "RhO⁺", "spin": "triplet", "⟨S²⟩_in_ωB97M-V": 2.01, "spins_relaxed": ["singlet", "triplet", "quintet"], "electronic_energies_of_other_low_spins_over_this_one_eV": {"singlet": {"ωB97M-V": 0.38, "PBE0-D3(BJ)": 0.35, "r²SCAN-D4": 0.36, "B2GP-PLYP-D3(BJ)": 0.35, "note": "This is a mixture of spins (⟨S²⟩ is 1.01 in ωB97M-V), so the pure singlet's gap may differ much. It's probably about twice as large."}, "quintet": {"ωB97M-V": 0.54, "PBE0-D3(BJ)": 0.36, "r²SCAN-D4": 0.2, "B2GP-PLYP-D3(BJ)": 0.91}}, "starts_relaxed": {"by DFT": 12}, "in_ωB97X-D3(BJ)": {"parts": [{"part": "Rh", "count": 1, "Hirshfeld_charge_e": 1.05, "Hirshfeld_spin": 1.07}, {"part": "O", "count": 1, "distances_Å": {"Rh–O": 1.633}, "Hirshfeld_charge_e": -0.05, "Hirshfeld_spin": 0.93}], "zero_point_energy_eV": 0.065, "harmonic_wavenumbers_cm⁻¹": "1044", "atoms_Å": "Rh 0.000 0.000 0.000; O -0.839 -1.370 -0.297"}}, {"species": "RhO⁻", "spin": "triplet", "⟨S²⟩_in_ωB97M-V": 2.04, "spins_relaxed": ["singlet", "triplet", "quintet"], "electronic_energies_of_other_low_spins_over_this_one_eV": {"singlet": {"ωB97M-V": 0.33, "PBE0-D3(BJ)": 0.31, "r²SCAN-D4": 0.31, "B2GP-PLYP-D3(BJ)": 0.31, "note": "This is a mixture of spins (⟨S²⟩ is 1.01 in ωB97M-V), so the pure singlet's gap may differ much. It's probably about twice as large."}, "quintet": {"ωB97M-V": 0.34, "PBE0-D3(BJ)": 0.38, "r²SCAN-D4": 0.6, "B2GP-PLYP-D3(BJ)": 0.65}}, "starts_relaxed": {"by DFT": 12}, "in_ωB97X-D3(BJ)": {"parts": [{"part": "Rh", "count": 1, "Hirshfeld_charge_e": -0.51, "Hirshfeld_spin": 1.36}, {"part": "O", "count": 1, "distances_Å": {"Rh–O": 1.702}, "Hirshfeld_charge_e": -0.49, "Hirshfeld_spin": 0.64}], "zero_point_energy_eV": 0.052, "harmonic_wavenumbers_cm⁻¹": "834", "atoms_Å": "Rh 0.000 0.000 0.000; O -0.855 -1.431 -0.343"}}], "notes_on_the_results": {"doubts": ["ωB97M-V's adiabatic electron affinity is 0.38 eV (24%) below the measured value that our check had for this molecule. CCSD(T) is within 0.02 eV of it.", "ωB97M-V is 0.47 eV from CCSD(T) for e⁻ + RhO → Rh⁺ + O⁻ + e⁻ (and over 0.35 eV for the anion's vertical detachment energy, the adiabatic electron affinity, the vertical electron affinity and 1 more threshold), so the main value is unsure.", "CCSD(T) is unsure, since its triples move it by 0.83 eV for e⁻ + RhO → Rh⁺ + O + 2 e⁻ (and over 0.6 eV for 3 more thresholds).", "In the reference determinant of CCSD(T), RhO⁻ is a mixture of spins (⟨S²⟩ is 2.23, against 2.00 for a pure triplet), which makes CCSD(T) less sure.", "The doublet of Rh lies too close to its quartet to be sure of its spin.", "In the reference determinant of CCSD(T), RhO⁻ at the neutral's structure is a mixture of spins (⟨S²⟩ is 2.21, against 2.00 for a pure triplet), which makes CCSD(T) less sure."]}, "run_times": ["search over shapes, conformers and spins, with the learned potential OrbMol-v2 (2 atoms): 12 s on 4 vCPUs (AMD EPYC).", "ωB97X-D3(BJ) relaxations of a neutral species, with its vibrations, and its single points in four functionals and with spin–orbit coupling, and its ions at that structure, its Hartree–Fock orbitals and its dipole in small fields, in PySCF, 3 runs (1 to 2 atoms): 36 to 172 s each on 4 vCPUs (AMD EPYC).", "CCSD(T) in a quadruple-zeta basis, in PySCF, 3 runs (2 atoms): 45 to 159 s each on 8 vCPUs (AMD EPYC, Intel Xeon).", "ωB97X-D3(BJ) relaxations of a cation, with its vibrations, and its single points in four functionals and with spin–orbit coupling, in PySCF, 3 runs (1 to 2 atoms): 7 to 247 s each on 4 vCPUs (AMD EPYC).", "ωB97X-D3(BJ) relaxations of an anion, with its vibrations, and its single points in four functionals and with spin–orbit coupling, in PySCF, 3 runs (1 to 2 atoms): 10 to 317 s each on 4 vCPUs (AMD EPYC).", "CCSD(T) in a quadruple-zeta basis, in PySCF, 6 runs (1 atoms): 5 to 63 s each on 4 vCPUs (AMD EPYC)."]}